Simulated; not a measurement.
{"material": "amorphous Al₀.₇Mg₀.₃O₁.₃₅ on GaAs", "family": "amorphous insulators on silicon, germanium and other cubic channels", "design": {"channel": "GaAs", "host": "Al", "guest": "Mg", "share": 0.3, "nitrogen": 0}, "what": "one periodic stack of amorphous Al₀.₇Mg₀.₃O₁.₃₅ and GaAs(001), with two interfaces", "formula": "Al46Ga48Mg20As40O101", "method": "A stack is periodic, with two abrupt interfaces on GaAs(001), and has no native oxide, interlayer, hydrogen or fixed charge. Both of the channel's faces end in Ga. The insulator has just enough extra anions to take the electrons of the faces' cut bonds. The insulator was melted and quenched between the faces by the learned potential PET-MAD, with every mass set to 25 u, under restraints that keep the channel whole, its back bonds free of anions, the anions apart and the film unpolarised. Then r²SCAN relaxed it for up to about eight steps at one k-point, with the channel's inner planes held, and lined up the two sides by the potentials at their atoms. The insulator's edges are medians over 6 cells of the glass alone, which PET-MAD quenched and r²SCAN relaxed. They are from PBE0 with 1/ε∞ of exact exchange, in one snapshot of PET-MAD's zero-point and 300 K vibrations. The channel's edges are HSE06's at r²SCAN's lattice, with the valence edge raised as spin–orbit coupling raises r²SCAN's. The code is our DFT code, but for the channel's lattice and spin–orbit shift and the glass's ε∞, which are VASP's.", "check_against_measurements": {"summary": "This method failed its check, against internal photoemission from one group on 12 channels and photoemission from seven groups on silicon. Between channels, a change in the insulator's conduction edge over the channel's valence edge was 0.68 eV off (root mean square), where 0.5 was allowed and predicting no change gives 0.70. A change of insulator was 0.69 eV off for electrons, against 0.64, and 0.87 for holes, against 0.92. Without silica, both were about twice as far off as predicting no change. Against internal photoemission, the conduction edges of insulators other than silica lay 0.5 eV too low on silicon, on average, and 0.5 eV too high on germanium. Barriers for holes were 0.7 eV too high on average, and Al₂O₃'s and HfO₂'s on silicon 0.9 to 2.3 eV too high. Nine of the alloy channels weren't compared, SiGe among them. The channel's gap, which the barrier for electrons subtracts, is unchecked, as are the density, the permittivity and the bonds.", "properties": {}}, "caveats": ["The potential feels no long-range field, and it sets where the ions near the interface end up, and so the interface's dipole. Melting eight pairs again in r²SCAN moved their mean barriers by up to 0.7 eV, and the standard errors leave that out.", "A stack has a gap if r²SCAN gives it over 0.3 eV at its one k-point. The others are averaged in, and the mean is unsound if they are the majority.", "By our own rule, a cell is partly crystallised if its cations' strongest Bragg peak is over half a perfect crystal's. Glassy ones have 0.15 to 0.4 of it, and some lie between.", "The hybrid's gaps of these glasses can miss those of real films by about 2 eV either way. Silica's is 9.9 eV against a measured 8.9 (Afanas'ev and Stesmans, 2000)."], "against_photoemission": "This very pair wasn't compared. In the check's Al₂O₃ on GaAs, the insulator's conduction edge over the channel's valence edge is 0.12 eV below one group's measured value, and the barrier for holes is 1.19 eV above what follows from that group's gap of the insulator. This design may miss by another amount.", "this_stack": {"electron_barrier_ev": 1.936, "hole_barrier_ev": 3.791, "r2scan_gap_at_one_k_point_ev": 1.649}, "mean_of_all_stacks": {"electron_barrier_ev": 2.121, "hole_barrier_ev": 3.603, "percent_with_a_gap": 100.0}, "partly_crystallised": false, "strongest_bragg_peak_of_the_cations": 0.144, "mean_atom_of_the_channel_faces": {"bonds_to_insulator_anions": 2.0, "bonds_to_insulator_cations": 0.312, "bonds_along_the_face": 0.0, "share_with_under_four_bonds": 0.062}, "largest_force_left_ev_angstrom": 0.068, "quench_ps": 14.1, "structure_from_learned_potential": {"lattice_angstrom": [[11.336, 0.0, 0.0], [0.0, 11.336, 0.0], [0.0, 0.0, 31.702]], "sites_fractional": [["Ga", 0.034, 0.0319, 0.4414], ["Ga", 0.2375, 0.2203, 0.4502], ["Ga", 0.9893, 0.4658, 0.4509], ["Ga", 0.2855, 0.7721, 0.4507], ["Ga", 0.5, 0.9861, 0.4504], ["Ga", 0.7427, 0.2875, 0.4528], ["Ga", 0.5114, 0.5335, 0.4427], ["Ga", 0.7239, 0.7334, 0.4378], ["As", 0.1244, 0.3604, 0.4042], ["As", 0.382, 0.1221, 0.4054], ["As", 0.1328, 0.8731, 0.4057], ["As", 0.3699, 0.6343, 0.3991], ["As", 0.624, 0.3882, 0.4008], ["As", 0.8679, 0.1367, 0.4093], ["As", 0.6252, 0.8839, 0.3992], ["As", 0.8822, 0.6174, 0.4048], ["Ga", 0.9959, 0.2475, 0.3578], ["Ga", 0.253, 0.0005, 0.3585], ["Ga", 0.0012, 0.7494, 0.3596], ["Ga", 0.2473, 0.4992, 0.3584], ["Ga", 0.501, 0.2531, 0.3588], ["Ga", 0.755, 0.007, 0.3581], ["Ga", 0.4997, 0.7534, 0.356], ["Ga", 0.7558, 0.5037, 0.3569], ["As", 0.125, 0.125, 0.3129], ["As", 0.375, 0.375, 0.3129], ["As", 0.125, 0.625, 0.3129], ["As", 0.375, 0.875, 0.3129], ["As", 0.625, 0.125, 0.3129], ["As", 0.875, 0.375, 0.3129], ["As", 0.625, 0.625, 0.3129], ["As", 0.875, 0.875, 0.3129], ["Ga", 0.0, 0.0, 0.2682], ["Ga", 0.25, 0.25, 0.2682], ["Ga", 0.0, 0.5, 0.2682], ["Ga", 0.25, 0.75, 0.2682], ["Ga", 0.5, 0.0, 0.2682], ["Ga", 0.75, 0.25, 0.2682], ["Ga", 0.5, 0.5, 0.2682], ["Ga", 0.75, 0.75, 0.2682], ["As", 0.125, 0.375, 0.2235], ["As", 0.375, 0.125, 0.2235], ["As", 0.125, 0.875, 0.2235], ["As", 0.375, 0.625, 0.2235], ["As", 0.625, 0.375, 0.2235], ["As", 0.875, 0.125, 0.2235], ["As", 0.625, 0.875, 0.2235], ["As", 0.875, 0.625, 0.2235], ["Ga", 0.0, 0.25, 0.1788], ["Ga", 0.25, 0.0, 0.1788], ["Ga", 0.0, 0.75, 0.1788], ["Ga", 0.25, 0.5, 0.1788], ["Ga", 0.5, 0.25, 0.1788], ["Ga", 0.75, 0.0, 0.1788], ["Ga", 0.5, 0.75, 0.1788], ["Ga", 0.75, 0.5, 0.1788], ["As", 0.125, 0.125, 0.1341], ["As", 0.375, 0.375, 0.1341], ["As", 0.125, 0.625, 0.1341], ["As", 0.375, 0.875, 0.1341], ["As", 0.625, 0.125, 0.1341], ["As", 0.875, 0.375, 0.1341], ["As", 0.625, 0.625, 0.1341], ["As", 0.875, 0.875, 0.1341], ["Ga", 0.006, 0.9957, 0.0881], ["Ga", 0.2453, 0.255, 0.0866], ["Ga", 0.9971, 0.5028, 0.0874], ["Ga", 0.2504, 0.7508, 0.0896], ["Ga", 0.4963, 0.0043, 0.0888], ["Ga", 0.7494, 0.2532, 0.0889], ["Ga", 0.5013, 0.5021, 0.0883], ["Ga", 0.7538, 0.7474, 0.0871], ["As", 0.1192, 0.3851, 0.0393], ["As", 0.3705, 0.1276, 0.0417], ["As", 0.1345, 0.8723, 0.0437], ["As", 0.3722, 0.6262, 0.043], ["As", 0.6385, 0.3934, 0.0426], ["As", 0.8721, 0.1204, 0.0456], ["As", 0.6273, 0.8803, 0.0444], ["As", 0.884, 0.6305, 0.038], ["Ga", 0.9686, 0.2657, 0.0014], ["Ga", 0.2643, 0.9849, 0.994], ["Ga", 0.0238, 0.7473, 0.9905], ["Ga", 0.2319, 0.5317, 0.9931], ["Ga", 0.5216, 0.2464, 0.0081], ["Ga", 0.7323, 0.0183, 0.9982], ["Ga", 0.4825, 0.7747, 0.0038], ["Ga", 0.7805, 0.4965, 0.9877], ["O", 0.3859, 0.1364, 0.6311], ["O", 0.9448, 0.9098, 0.8029], ["Mg", 0.8004, 0.8127, 0.6056], ["Al", 0.3421, 0.9956, 0.6103], ["O", 0.0939, 0.487, 0.4976], ["Al", 0.6599, 0.1236, 0.5273], ["O", 0.6945, 0.8042, 0.8097], ["Mg", 0.6183, 0.9315, 0.774], ["O", 0.534, 0.734, 0.9484], ["Al", 0.5344, 0.046, 0.8569], ["Al", 0.975, 0.8716, 0.6992], ["O", 0.919, 0.0134, 0.7153], ["O", 0.76, 0.2044, 0.9078], ["Al", 0.5138, 0.7547, 0.5979], ["O", 0.4401, 0.475, 0.4882], ["Al", 0.6367, 0.6553, 0.8087], ["O", 0.278, 0.8227, 0.7977], ["O", 0.8035, 0.071, 0.5209], ["O", 0.637, 0.2509, 0.4949], ["O", 0.0408, 0.4653, 0.6139], ["O", 0.4906, 0.3646, 0.5692], ["Mg", 0.4688, 0.3209, 0.5102], ["O", 0.4488, 0.5189, 0.7155], ["O", 0.5832, 0.6805, 0.8639], ["Mg", 0.8748, 0.7483, 0.7952], ["O", 0.7108, 0.155, 0.6696], ["O", 0.7644, 0.9639, 0.9435], ["O", 0.2958, 0.0248, 0.7404], ["O", 0.8554, 0.3931, 0.4777], ["Al", 0.6086, 0.1925, 0.9312], ["Al", 0.9005, 0.2975, 0.9155], ["O", 0.4643, 0.7088, 0.6496], ["O", 0.0383, 0.023, 0.568], ["O", 0.1188, 0.8708, 0.7222], ["O", 0.5406, 0.0355, 0.5056], ["Al", 0.7462, 0.4652, 0.7808], ["Al", 0.3028, 0.9785, 0.7989], ["O", 0.6349, 0.5306, 0.6131], ["O", 0.8667, 0.3649, 0.9696], ["O", 0.5421, 0.2007, 0.8339], ["Al", 0.5919, 0.6199, 0.9172], ["O", 0.3233, 0.2736, 0.7086], ["O", 0.2537, 0.5207, 0.751], ["Al", 0.7649, 0.5541, 0.6403], ["O", 0.0305, 0.7438, 0.4836], ["O", 0.5795, 0.3511, 0.6678], ["Al", 0.8856, 0.9951, 0.5566], ["O", 0.1672, 0.1001, 0.6652], ["Mg", 0.2803, 0.4544, 0.6953], ["Mg", 0.5229, 0.255, 0.6161], ["O", 0.6793, 0.3645, 0.745], ["O", 0.3273, 0.7571, 0.8979], ["O", 0.4627, 0.9888, 0.8076], ["O", 0.0469, 0.4071, 0.7369], ["O", 0.8645, 0.4253, 0.5728], ["Al", 0.1453, 0.1112, 0.5406], ["O", 0.8908, 0.4504, 0.8936], ["O", 0.1136, 0.2568, 0.5525], ["Mg", 0.543, 0.5339, 0.6645], ["Al", 0.9126, 0.0339, 0.7744], ["O", 0.3122, 0.7451, 0.7166], ["Al", 0.4063, 0.3929, 0.9251], ["Al", 0.1127, 0.5093, 0.7693], ["Mg", 0.0153, 0.0663, 0.6318], ["O", 0.2766, 0.8925, 0.6496], ["O", 0.8668, 0.6511, 0.6177], ["Al", 0.3119, 0.7325, 0.6614], ["O", 0.6956, 0.9998, 0.8571], ["O", 0.7485, 0.0706, 0.7644], ["O", 0.3459, 0.3589, 0.8696], ["O", 0.2919, 0.291, 0.4978], ["Al", 0.8561, 0.6127, 0.8996], ["O", 0.5134, 0.8875, 0.8778], ["Al", 0.0333, 0.036, 0.9431], ["Al", 0.9001, 0.7502, 0.511], ["O", 0.0061, 0.8884, 0.6453], ["Mg", 0.0578, 0.8326, 0.5898], ["Mg", 0.4033, 0.9495, 0.5301], ["O", 0.5077, 0.3013, 0.9508], ["O", 0.1837, 0.0322, 0.9481], ["O", 0.6368, 0.1444, 0.9836], ["Al", 0.8793, 0.8478, 0.9284], ["Mg", 0.0728, 0.6624, 0.8426], ["Mg", 0.6368, 0.208, 0.7824], ["Mg", 0.5014, 0.4903, 0.8467], ["O", 0.4538, 0.3967, 0.7913], ["O", 0.6549, 0.7792, 0.5792], ["O", 0.2873, 0.4382, 0.9525], ["Al", 0.242, 0.4785, 0.8557], ["O", 0.0845, 0.6694, 0.5685], ["Mg", 0.6403, 0.6941, 0.5229], ["Al", 0.9512, 0.3024, 0.7561], ["Mg", 0.485, 0.7199, 0.7219], ["O", 0.4828, 0.6373, 0.5601], ["O", 0.243, 0.5998, 0.647], ["Al", 0.4101, 0.2769, 0.8244], ["Al", 0.6616, 0.8362, 0.8642], ["O", 0.3442, 0.5681, 0.8283], ["Al", 0.1866, 0.7074, 0.9129], ["Al", 0.3962, 0.5352, 0.7722], ["Al", 0.1962, 0.4852, 0.6128], ["O", 0.7828, 0.7765, 0.8918], ["O", 0.5939, 0.6615, 0.4612], ["O", 0.908, 0.8404, 0.5558], ["O", 0.8768, 0.3905, 0.7968], ["Al", 0.5656, 0.4978, 0.5668], ["O", 0.9965, 0.2731, 0.8667], ["O", 0.1113, 0.4474, 0.8223], ["O", 0.7658, 0.7866, 0.4901], ["O", 0.2567, 0.6872, 0.4991], ["O", 0.8548, 0.2519, 0.7168], ["Mg", 0.504, 0.3486, 0.7258], ["O", 0.9421, 0.997, 0.8951], ["O", 0.6243, 0.8213, 0.7259], ["Al", 0.7915, 0.0527, 0.8969], ["O", 0.5138, 0.0995, 0.9071], ["O", 0.9084, 0.6211, 0.8435], ["O", 0.4346, 0.8877, 0.5865], ["O", 0.9818, 0.1846, 0.949], ["O", 0.3835, 0.8866, 0.4728], ["O", 0.8938, 0.6025, 0.5292], ["O", 0.2722, 0.0338, 0.5602], ["O", 0.6679, 0.5169, 0.5262], ["O", 0.8791, 0.7736, 0.7224], ["Al", 0.4361, 0.8387, 0.9227], ["O", 0.817, 0.9922, 0.6075], ["Al", 0.1138, 0.6436, 0.5132], ["O", 0.1633, 0.6714, 0.9677], ["Al", 0.7256, 0.3232, 0.6894], ["O", 0.2467, 0.3618, 0.641], ["Al", 0.1979, 0.7633, 0.7552], ["O", 0.7291, 0.5694, 0.9363], ["O", 0.1329, 0.104, 0.4809], ["Al", 0.7973, 0.1086, 0.7119], ["O", 0.9328, 0.6988, 0.9401], ["Mg", 0.1196, 0.187, 0.8261], ["Mg", 0.3572, 0.575, 0.5267], ["O", 0.6481, 0.1652, 0.5824], ["O", 0.4963, 0.6614, 0.7818], ["O", 0.9918, 0.1676, 0.7816], ["O", 0.7538, 0.6202, 0.7671], ["O", 0.9785, 0.9033, 0.968], ["O", 0.5006, 0.5015, 0.9069], ["O", 0.6938, 0.6156, 0.6838], ["Al", 0.7634, 0.133, 0.6176], ["Al", 0.9593, 0.5735, 0.5821], ["O", 0.5102, 0.1803, 0.7443], ["O", 0.2456, 0.4813, 0.56], ["O", 0.6566, 0.5012, 0.8228], ["O", 0.3898, 0.8903, 0.9731], ["Al", 0.9242, 0.3576, 0.6175], ["Al", 0.8107, 0.4703, 0.5246], ["Mg", 0.3904, 0.7397, 0.8384], ["Al", 0.3587, 0.168, 0.7473], ["Al", 0.7377, 0.716, 0.7216], ["Al", 0.1827, 0.3727, 0.5274], ["O", 0.0914, 0.7929, 0.8815], ["O", 0.9069, 0.2044, 0.6203], ["O", 0.0878, 0.6658, 0.7782], ["O", 0.1627, 0.5732, 0.8864], ["Al", 0.9612, 0.4168, 0.8453], ["O", 0.2965, 0.2053, 0.7976], ["Mg", 0.056, 0.9312, 0.8509], ["O", 0.1831, 0.0275, 0.8299], ["Al", 0.2153, 0.9724, 0.6954], ["Al", 0.2744, 0.2187, 0.659], ["O", 0.8204, 0.4128, 0.6561]]}, "structure_after_r2scan": {"lattice_angstrom": [[11.336, 0.0, 0.0], [0.0, 11.336, 0.0], [0.0, 0.0, 31.702]], "sites_fractional": [["Ga", 0.0306, 0.0267, 0.4427], ["Ga", 0.2329, 0.2151, 0.4513], ["Ga", 0.987, 0.4624, 0.4521], ["Ga", 0.2823, 0.7671, 0.4521], ["Ga", 0.4959, 0.9823, 0.4515], ["Ga", 0.7426, 0.2816, 0.4534], ["Ga", 0.5099, 0.5282, 0.4434], ["Ga", 0.7215, 0.7301, 0.439], ["As", 0.1227, 0.358, 0.4052], ["As", 0.3798, 0.1202, 0.4063], ["As", 0.1318, 0.8706, 0.4063], ["As", 0.3684, 0.6312, 0.4], ["As", 0.6236, 0.3843, 0.4016], ["As", 0.8671, 0.1334, 0.4097], ["As", 0.6233, 0.8814, 0.4002], ["As", 0.8807, 0.6149, 0.4059], ["Ga", 0.995, 0.246, 0.3582], ["Ga", 0.2513, 0.999, 0.3589], ["Ga", 0.9997, 0.7479, 0.36], ["Ga", 0.246, 0.4973, 0.3589], ["Ga", 0.4998, 0.2513, 0.3591], ["Ga", 0.7531, 0.0046, 0.3584], ["Ga", 0.4979, 0.7514, 0.3567], ["Ga", 0.7543, 0.5018, 0.3574], ["As", 0.125, 0.125, 0.3129], ["As", 0.375, 0.375, 0.3129], ["As", 0.125, 0.625, 0.3129], ["As", 0.375, 0.875, 0.3129], ["As", 0.625, 0.125, 0.3129], ["As", 0.875, 0.375, 0.3129], ["As", 0.625, 0.625, 0.3129], ["As", 0.875, 0.875, 0.3129], ["Ga", 0.0, 0.0, 0.2682], ["Ga", 0.25, 0.25, 0.2682], ["Ga", 0.0, 0.5, 0.2682], ["Ga", 0.25, 0.75, 0.2682], ["Ga", 0.5, 0.0, 0.2682], ["Ga", 0.75, 0.25, 0.2682], ["Ga", 0.5, 0.5, 0.2682], ["Ga", 0.75, 0.75, 0.2682], ["As", 0.125, 0.375, 0.2235], ["As", 0.375, 0.125, 0.2235], ["As", 0.125, 0.875, 0.2235], ["As", 0.375, 0.625, 0.2235], ["As", 0.625, 0.375, 0.2235], ["As", 0.875, 0.125, 0.2235], ["As", 0.625, 0.875, 0.2235], ["As", 0.875, 0.625, 0.2235], ["Ga", 0.0, 0.25, 0.1788], ["Ga", 0.25, 0.0, 0.1788], ["Ga", 0.0, 0.75, 0.1788], ["Ga", 0.25, 0.5, 0.1788], ["Ga", 0.5, 0.25, 0.1788], ["Ga", 0.75, 0.0, 0.1788], ["Ga", 0.5, 0.75, 0.1788], ["Ga", 0.75, 0.5, 0.1788], ["As", 0.125, 0.125, 0.1341], ["As", 0.375, 0.375, 0.1341], ["As", 0.125, 0.625, 0.1341], ["As", 0.375, 0.875, 0.1341], ["As", 0.625, 0.125, 0.1341], ["As", 0.875, 0.375, 0.1341], ["As", 0.625, 0.625, 0.1341], ["As", 0.875, 0.875, 0.1341], ["Ga", 0.0073, 0.9935, 0.0885], ["Ga", 0.246, 0.2538, 0.0868], ["Ga", 0.9976, 0.5008, 0.0877], ["Ga", 0.2517, 0.7491, 0.0899], ["Ga", 0.4977, 0.0023, 0.0888], ["Ga", 0.7505, 0.2507, 0.0887], ["Ga", 0.502, 0.5004, 0.0884], ["Ga", 0.7551, 0.7447, 0.0876], ["As", 0.1181, 0.3801, 0.0399], ["As", 0.3695, 0.1235, 0.0421], ["As", 0.1336, 0.869, 0.0442], ["As", 0.3717, 0.6223, 0.0439], ["As", 0.6365, 0.388, 0.0424], ["As", 0.8719, 0.1144, 0.0459], ["As", 0.6275, 0.8749, 0.045], ["As", 0.8815, 0.6252, 0.039], ["Ga", 0.9689, 0.2586, 0.0019], ["Ga", 0.2648, 0.9798, 0.9948], ["Ga", 0.0219, 0.74, 0.9919], ["Ga", 0.2311, 0.526, 0.9948], ["Ga", 0.5212, 0.2386, 0.008], ["Ga", 0.7338, 0.0091, 0.9982], ["Ga", 0.4822, 0.7689, 0.0046], ["Ga", 0.7781, 0.4865, 0.9891], ["O", 0.3789, 0.1262, 0.6327], ["O", 0.942, 0.8953, 0.8034], ["Mg", 0.7969, 0.8029, 0.6066], ["Al", 0.3367, 0.9856, 0.6111], ["O", 0.0914, 0.4804, 0.4992], ["Al", 0.6581, 0.1173, 0.5282], ["O", 0.6922, 0.7906, 0.8094], ["Mg", 0.6178, 0.9177, 0.7739], ["O", 0.5321, 0.7272, 0.9494], ["Al", 0.5304, 0.0292, 0.8574], ["Al", 0.9728, 0.858, 0.6998], ["O", 0.9164, 0.9998, 0.7169], ["O", 0.7565, 0.1901, 0.909], ["Al", 0.5094, 0.7446, 0.5982], ["O", 0.4378, 0.4672, 0.4885], ["Al", 0.6386, 0.6414, 0.8083], ["O", 0.2704, 0.8006, 0.7987], ["O", 0.8009, 0.0629, 0.5223], ["O", 0.6378, 0.245, 0.4958], ["O", 0.0354, 0.4565, 0.6157], ["O", 0.4861, 0.3547, 0.5691], ["Mg", 0.4664, 0.312, 0.5099], ["O", 0.4358, 0.5016, 0.7165], ["O", 0.5874, 0.6635, 0.8646], ["Mg", 0.8911, 0.7285, 0.7898], ["O", 0.7095, 0.1449, 0.6715], ["O", 0.7662, 0.9515, 0.944], ["O", 0.2873, 0.0114, 0.7428], ["O", 0.8538, 0.3883, 0.4783], ["Al", 0.6049, 0.1751, 0.9317], ["Al", 0.8972, 0.2864, 0.916], ["O", 0.4601, 0.6966, 0.6496], ["O", 0.0351, 0.0143, 0.5693], ["O", 0.1159, 0.8496, 0.7227], ["O", 0.5361, 0.0327, 0.5068], ["Al", 0.7449, 0.4506, 0.78], ["Al", 0.2963, 0.9559, 0.7991], ["O", 0.627, 0.5174, 0.6141], ["O", 0.865, 0.3553, 0.9718], ["O", 0.5331, 0.1866, 0.8366], ["Al", 0.5893, 0.6109, 0.9186], ["O", 0.3128, 0.2622, 0.7113], ["O", 0.244, 0.5476, 0.753], ["Al", 0.7563, 0.5429, 0.6412], ["O", 0.0273, 0.7366, 0.4852], ["O", 0.5729, 0.3368, 0.6691], ["Al", 0.8825, 0.986, 0.5579], ["O", 0.1619, 0.086, 0.6679], ["Mg", 0.2644, 0.4449, 0.6989], ["Mg", 0.5158, 0.2453, 0.6163], ["O", 0.6737, 0.3492, 0.7456], ["O", 0.3241, 0.7576, 0.8997], ["O", 0.4551, 0.971, 0.809], ["O", 0.0621, 0.3904, 0.7393], ["O", 0.86, 0.4162, 0.5737], ["Al", 0.1412, 0.1037, 0.5418], ["O", 0.8824, 0.4377, 0.8969], ["O", 0.1095, 0.2489, 0.554], ["Mg", 0.5327, 0.5169, 0.6652], ["Al", 0.9098, 0.0204, 0.7756], ["O", 0.3158, 0.7449, 0.7162], ["Al", 0.4038, 0.3824, 0.9264], ["Al", 0.1059, 0.5038, 0.7719], ["Mg", 0.0108, 0.0548, 0.6333], ["O", 0.2713, 0.8813, 0.6496], ["O", 0.8599, 0.6398, 0.6194], ["Al", 0.3085, 0.7224, 0.6616], ["O", 0.6939, 0.9867, 0.8572], ["O", 0.7463, 0.0606, 0.7655], ["O", 0.3428, 0.35, 0.8718], ["O", 0.288, 0.2847, 0.499], ["Al", 0.8531, 0.5999, 0.9021], ["O", 0.5152, 0.8685, 0.8769], ["Al", 0.0328, 0.028, 0.943], ["Al", 0.8965, 0.7424, 0.5122], ["O", 0.0013, 0.8773, 0.6461], ["Mg", 0.0549, 0.8243, 0.5908], ["Mg", 0.4005, 0.9434, 0.5309], ["O", 0.5048, 0.2855, 0.95], ["O", 0.1831, 0.0273, 0.9494], ["O", 0.6354, 0.1342, 0.9849], ["Al", 0.8842, 0.8354, 0.9277], ["Mg", 0.0727, 0.6498, 0.8455], ["Mg", 0.6292, 0.1951, 0.7838], ["Mg", 0.5027, 0.4825, 0.8482], ["O", 0.4445, 0.3875, 0.7925], ["O", 0.6512, 0.7681, 0.5805], ["O", 0.2909, 0.426, 0.9573], ["Al", 0.2428, 0.4721, 0.8575], ["O", 0.0799, 0.6606, 0.57], ["Mg", 0.637, 0.6863, 0.5235], ["Al", 0.9554, 0.2904, 0.7569], ["Mg", 0.4855, 0.711, 0.7204], ["O", 0.4781, 0.6273, 0.5607], ["O", 0.2363, 0.5888, 0.6499], ["Al", 0.4034, 0.2674, 0.8257], ["Al", 0.6648, 0.8217, 0.8635], ["O", 0.3461, 0.5607, 0.8304], ["Al", 0.1863, 0.7029, 0.9151], ["Al", 0.3932, 0.5289, 0.7733], ["Al", 0.191, 0.4746, 0.6148], ["O", 0.7864, 0.7639, 0.8916], ["O", 0.592, 0.6566, 0.462], ["O", 0.905, 0.8315, 0.5573], ["O", 0.8802, 0.3844, 0.7958], ["Al", 0.561, 0.4878, 0.567], ["O", 0.9922, 0.2693, 0.8669], ["O", 0.1105, 0.4482, 0.825], ["O", 0.7627, 0.781, 0.4916], ["O", 0.254, 0.6813, 0.5006], ["O", 0.8557, 0.2437, 0.7181], ["Mg", 0.4945, 0.3335, 0.7264], ["O", 0.9419, 0.9885, 0.8951], ["O", 0.6241, 0.8103, 0.7259], ["Al", 0.79, 0.0396, 0.897], ["O", 0.514, 0.0727, 0.9096], ["O", 0.9121, 0.5954, 0.8465], ["O", 0.4301, 0.878, 0.5873], ["O", 0.9806, 0.1761, 0.9498], ["O", 0.3811, 0.8814, 0.4738], ["O", 0.8889, 0.5952, 0.5309], ["O", 0.2684, 0.0259, 0.5612], ["O", 0.6642, 0.5089, 0.527], ["O", 0.8766, 0.7588, 0.7223], ["Al", 0.4371, 0.836, 0.9237], ["O", 0.8135, 0.9831, 0.6088], ["Al", 0.111, 0.6369, 0.5147], ["O", 0.1639, 0.6668, 0.9701], ["Al", 0.7207, 0.3107, 0.6901], ["O", 0.2394, 0.3513, 0.6437], ["Al", 0.1984, 0.7345, 0.7547], ["O", 0.7254, 0.5616, 0.9388], ["O", 0.1294, 0.098, 0.4821], ["Al", 0.7985, 0.1001, 0.7132], ["O", 0.9296, 0.6859, 0.9429], ["Mg", 0.1168, 0.1737, 0.8274], ["Mg", 0.3526, 0.5649, 0.5272], ["O", 0.6441, 0.1559, 0.5837], ["O", 0.4986, 0.6486, 0.7811], ["O", 0.989, 0.1543, 0.7831], ["O", 0.7558, 0.6062, 0.7673], ["O", 0.981, 0.8939, 0.9676], ["O", 0.4972, 0.4927, 0.9092], ["O", 0.6839, 0.6008, 0.6856], ["Al", 0.7591, 0.1234, 0.6188], ["Al", 0.9545, 0.565, 0.5835], ["O", 0.498, 0.1687, 0.7481], ["O", 0.2419, 0.4719, 0.5621], ["O", 0.6556, 0.4856, 0.8222], ["O", 0.3905, 0.8848, 0.9749], ["Al", 0.919, 0.348, 0.6182], ["Al", 0.8071, 0.4626, 0.5254], ["Mg", 0.3915, 0.7332, 0.8404], ["Al", 0.3461, 0.1565, 0.7501], ["Al", 0.7346, 0.7027, 0.7218], ["Al", 0.1785, 0.3647, 0.5289], ["O", 0.0825, 0.7822, 0.8845], ["O", 0.9028, 0.1948, 0.6217], ["O", 0.0671, 0.658, 0.78], ["O", 0.1688, 0.5668, 0.8899], ["Al", 0.9538, 0.4178, 0.847], ["O", 0.2852, 0.2018, 0.7997], ["Mg", 0.0533, 0.9172, 0.8506], ["O", 0.1817, 0.0123, 0.8308], ["Al", 0.2116, 0.9547, 0.697], ["Al", 0.2669, 0.207, 0.6611], ["O", 0.8141, 0.4022, 0.6571]]}, "definitions": "The barrier for holes is the channel's valence edge less the insulator's, and that for electrons is the insulator's conduction edge less the channel's. By our own rule, the glass's valence edge passes over one filled level for every 20 anions, which in oxides usually puts it 0.2 to 0.7 eV under the highest, and with nitrogen can put it further. Its conduction edge passes over up to as many empty levels that are spread over fewer than ten atoms.", "run_times": ["r²SCAN and HSE06 on the channel's crystal in our DFT code (8 atoms): 46 s on 16 vCPUs (Intel Xeon).", "melt, quench and vibrations of the glass with PET-MAD, 6 runs (127 atoms): 1,155 to 2,069 s each on 4 vCPUs (AMD EPYC, Intel Xeon).", "r²SCAN relaxation of the glass in our DFT code, 6 runs (127 atoms): 81 to 301 s each on 16 vCPUs (AMD EPYC, Intel Xeon).", "levels of the glass in our DFT code, once with HSE06 and twice with dielectric-dependent PBE0, 6 runs (127 atoms): 262 to 543 s each on 16 vCPUs (Intel Xeon).", "melt and quench of the insulator on the channel with PET-MAD, 10 runs (255 atoms): 782 to 1,379 s each on 16 vCPUs (AMD EPYC, Intel Xeon).", "r²SCAN relaxation of the stack in our DFT code, 10 runs (255 atoms): 209 to 495 s each on 16 vCPUs (Intel Xeon)."]}